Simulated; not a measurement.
{"formula": "Mg14CoBi", "space_group": "P-6m2", "property": "Bader charges", "method": {"name": "r²SCAN, with Bader's analysis of the density", "program": "our DFT code", "known_error": "In our tests on over 100 crystals, our DFT code's and VASP's mean charges of an element differed by 0.01 e in the median, and by about 0.3 e at most, in perchlorates, where our DFT code's match a calculation with all the electrons."}, "notes": ["A Bader charge is not an oxidation state: in a salt it's usually smaller, and in an alloy it also counts how the atoms share the space.", "Our own script averages the atoms' charges, and gives any maximum of the density on a bond between two like atoms of a non-metal or metalloid to those atoms.", "Electrons between the atoms, as in an electride, count as an atom's unless the density has a maximum there.", "The values leave out spin–orbit coupling.", "The remaining notes are on the crystal's structure and ground state.", "r²SCAN puts the magnetic metals Cr, Fe and Co too low in energy beside many of their compounds, so one that has been made can seem unstable, most of all where that element is among its competing phases.", "r²SCAN can give a metal moments that are too large, or that the real one lacks, and can choose the wrong order."], "caution": "Some of these results are doubtful; see the notes after them.", "values": {"mean_charges_e": {"Mg": null, "Co": -3.84, "Bi": -2.51}, "mean_basin_volumes_Å3": {"Mg": null, "Co": 53.0, "Bi": 51.1}, "electrons_outside_the_atoms_per_formula_unit": null}, "structure": {"cell": {"a": 6.296, "c": 10.201}, "sites": [["Mg", "2g", 0, 0, 0.252], ["Mg", "3j", 0.8358, 0.1642, 0], ["Mg", "3k", 0.8326, 0.1674, 0.5], ["Mg", "6n", 0.4972, 0.5028, 0.2339], ["Co", "1c", "1/3", "2/3", 0], ["Bi", "1d", "1/3", "2/3", 0.5]], "relaxed_in": "r²SCAN", "starting_structure": "a calculated one from the Alexandria database"}, "ground_state": {"method": "r²SCAN", "program": "our DFT code", "energy_above_hull_meV_per_atom": 102, "magnetic_order": "antiferromagnetic"}, "notes_on_the_results": {"notes": ["The density has maxima away from the nuclei, whose electrons belong to no atom.", "Some are so faint that a small change of the density could remove them. Mg has +0.91 e with them and about +0.58 without, so its charge is not settled.", "For the same reason we give no value for the electrons outside the atoms or Mg's mean volume.", "The basins leave out 18% of the cell, where the density is under 0.001 electrons per bohr³ or belongs to no atom.", "The remaining notes are on the crystal's structure and ground state.", "In its magnetic order, a distortion strains the crystal by up to 0.2% and shifts atoms by up to 0.02 Å, which is averaged out in the structure that is given."]}, "run_times": {"this_property": ["Our DFT code, r²SCAN single point with Bader charges (32 atoms, 324 k-points, spin-polarised): 8.6 min on 16 vCPUs (Intel Xeon)."]}}